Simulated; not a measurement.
{"formula": "Rb3MoF7", "space_group": "Cm", "property": "orbital make-up of the electronic states", "method": {"name": "r²SCAN+U (U = 2.7 eV on Mo), with Löwdin's projections of the states", "program": "our DFT code", "known_error": "In our tests on eleven compounds of Cr to Ni, VASP's U, which acts on other orbitals than our DFT code's, gave the d states 1 to 9 points more of the valence edge, in one made the lowest empty state another band's, and moved the d states' centre up by up to 0.4 eV and the anion's p down by up to 0.6 in the five where those were compared, while another choice of orbitals often changes a share by 10 to 60% of itself."}, "notes": ["Our DFT code projects the states on free atoms' orbitals, made orthogonal by Löwdin's method, and our own script averages over energy, so counts and shares are approximate.", "A shell's centre is the mean energy of the middle 80% of its filled states, over all its element's atoms, and its marks are the means around their 10% and 90% points. Its count includes its share of the bonds, so a formally empty shell has one too.", "What a shell has below the lowest energy that is counted, as in the 2s bands of N, O and F, is left out, so its count can be short.", "Energies are from the valence-band top, and states are counted down to −12 eV, or −17 for Rb 4p. A shell may have gaps between its marks, so its centre is a mean and needn't be a level. Weight in a distant band can pull a mark far out, and the centre too.", "The U lowers the filled states of the shell that it acts on and raises the empty ones, so these figures depend on its size.", "The shares of the highest filled and the lowest empty state are means over any states that are degenerate with them. Those within 0.3 eV can differ, since a flatter band nearby can outweigh that state.", "The rest of the states lies in shells that aren't named, such as most elements' outer s, or in no orbital, as between the atoms. Most metals' empty p shells aren't projected on, so their neighbours' counts and shares take in part of that weight.", "These states are calculated without spin–orbit coupling, which would split Rb 4p.", "The remaining notes are on the crystal's structure and ground state.", "The gap in r²SCAN+U may be too narrow, but a U on Mo or W can also open a gap in a crystal that is really a metal.", "r²SCAN+U can choose the wrong magnetic order, or give one to a crystal that really has none."], "caution": "The crystal's structure or ground state is in some doubt; see the notes after the results.", "structure": {"cell": {"a": 9.345, "b": 9.463, "c": 6.321, "beta": 134.06}, "sites": [["Rb", "2a", 0, 0, 0], ["Rb", "4b", 0.0379, 0.2588, 0.5596], ["Mo", "2a", 0.5183, 0, 1.0517], ["F", "2a", 0.2533, 0, 0.6224], ["F", "2a", 0.3569, 0, 0.1589], ["F", "2a", 0.6821, 0, 0.9479], ["F", "4b", 0.2233, 0.3766, 0.405], ["F", "4b", 0.447, 0.2044, 0.9232]], "relaxed_in": "r²SCAN+U (U = 2.7 eV on Mo)", "starting_structure": "a calculated one from the Alexandria database"}, "values": {"filled_shells": {"Rb 4p": {"electrons_per_atom": 6.0, "centre_eV": -9.38, "lower_mark_eV": -9.6, "upper_mark_eV": -9.1}, "Mo 4d": {"electrons_per_atom": 3.4, "centre_eV": -3.56, "lower_mark_eV": -5.5, "upper_mark_eV": 0.0}, "F 2p": {"electrons_per_atom": 5.7, "centre_eV": -3.67, "lower_mark_eV": -5.3, "upper_mark_eV": -2.3}}, "shares_within_0.3_eV_of_the_valence_band_top_percent": {"Mo 4d": 59, "F 2p": 37, "the rest": 4}, "shares_within_0.3_eV_of_the_conduction_band_bottom_percent": {"Mo 4d": 69, "F 2p": 24, "the rest": 7}, "shares_of_the_highest_filled_state_percent": {"Mo 4d": 59, "F 2p": 38, "the rest": 3}, "shares_of_the_lowest_empty_state_percent": {"Mo 4d": 68, "F 2p": 22, "the rest": 9}, "other_spins_edge_below_the_valence_band_top_eV": 1.81, "other_spins_edge_above_the_conduction_band_bottom_eV": 0.38, "top_and_bottom_have_opposite_spins": false}, "ground_state": {"method": "r²SCAN+U", "program": "our DFT code", "energy_above_hull_meV_per_atom": 0, "magnetic_order": "ferromagnetic", "kind_of_order_is_decided_in_this_method": false}, "notes_on_the_results": {"notes": ["The highest energy at which Rb 4p holds most of the states is −9.11 eV, and the next band begins 3.45 eV above that.", "The remaining notes are on the crystal's structure and ground state.", "The crystal's relaxation moved far from the starting structure.", "The magnetic order is undecided, since the lowest states are too close to rank with confidence.", "The gap depends on the order: in r²SCAN+U and on the same k-points, another state, with opposed spins and no net moment, has a gap that is 0.07 eV wider.", "The electrons with a U may settle in several states, and this is the lowest that a search found in this cell."]}, "run_times": {"this_property": ["Our DFT code, r²SCAN+U single point with density of states (11 atoms, 150 k-points, 1,200-point k-mesh for the density of states, spin-polarised): 2.6 min on 16 vCPUs (Intel Xeon)."]}}